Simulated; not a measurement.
{"formula": "TiTe2", "space_group": "P6_3mc", "property": "plasma frequency and Fermi velocity", "method": {"name": "r²SCAN+rVV10", "program": "The DFT code and BoltzTraP2 26.3.1", "known_error": "In our tests on 28 metals, its plasma frequencies missed the measured ones by 13% in the median and were mostly too high, most of all in the magnets Fe and FeSn, at 1.7 and 2.6 times the measured."}, "notes": ["BoltzTraP2 interpolated the bands from 244 irreducible k-points. The sums over the Fermi surface are at 300 K, without spin–orbit coupling. The plasma frequency is Drude's, unscreened. All electrons are taken to have one mean free path λ, which isn't calculated. Correlations that make electrons heavier are left out."], "caution": "The crystal's structure or ground state is in some doubt; see the notes after the results.", "structure": {"cell": {"a": 3.771, "c": 13.559}, "sites": [["Ti", "2b", "1/3", "2/3", 0], ["Te", "2a", 0, 0, 0.1264], ["Te", "2b", "1/3", "2/3", 0.3745]], "relaxed_in": "r²SCAN+rVV10", "starting_structure": "a calculated one from the Open Quantum Materials Database"}, "values": {"plasma_frequency_eV": 2.6, "rms_fermi_velocity_1e5_m_per_s": 3.91, "resistivity_times_mean_free_path_1e-16_ohm_m2": 31.3, "lowest_plasma_frequency_eV": 0.75, "highest_plasma_frequency_eV": 3.14, "resistivity_times_mean_free_path_along_best_axis_1e-16_ohm_m2": 21.6, "resistivity_times_mean_free_path_along_worst_axis_1e-16_ohm_m2": 311}, "ground_state": {"method": "r²SCAN+rVV10", "program": "dft", "energy_above_hull_meV_per_atom": 7, "magnetic_order": "none"}, "notes_on_the_results": {"notes": ["The plasma frequency is 3.14 eV in the ab plane and 0.75 along c, with a root mean square of 2.60. On their own k-mesh, these sums have 0.47 states per eV and atom at the Fermi level.", "The resistivity times λ is 21.6 × 10⁻¹⁶ Ω m² in the ab plane and 311 along c, with a harmonic mean of 31.3.", "The remaining notes are on the crystal's structure and ground state.", "The crystal lies 7 meV per atom above another structure of this formula, in space group P-3m1."]}, "run_times": {"this_property": ["r²SCAN+rVV10 single point with band energies, 2 runs (6 atoms, 363 k-points): 15 s (bands at 57 k-points) and 23 s (bands at 99 k-points) on 4 vCPUs (AMD EPYC).", "r²SCAN+rVV10 single point with band energies, 3 runs (6 atoms, 363 k-points): from 12 s (bands at 244 k-points) to 15 s (bands at 320 k-points) on 16 vCPUs (AMD EPYC), summing to 41 s.", "BoltzTraP2, band interpolation and Boltzmann transport, 3 runs (6 atoms, 7 bands): from 4 s (57 irreducible k-points) to 5 s (244 irreducible k-points) on 4 vCPUs (AMD EPYC), summing to 14 s.", "Together these used 14 vCPU-minutes."]}}